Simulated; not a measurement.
{"formula": "Na8SnSb4", "space_group": "Fd-3m", "property": "electronic permittivity and Born charges", "method": {"name": "HSE06 perturbation theory, with the ions held, on the structure from r²SCAN+rVV10", "program": "dft", "known_error": "In our tests of HSE06 on 19 crystals without moments, the electronic permittivity was typically 2% from the measured one, and at worst 35% too low."}, "notes": ["The structure's stability wasn't tested in HSE06.", "The values leave out spin–orbit coupling.", "The remaining notes are on the crystal's structure and ground state.", "With spin–orbit coupling a gap in r²SCAN+rVV10 is usually too narrow, so it needn't be nearer the real one than the gap without."], "caution": "Some of these results are doubtful; see the notes after them.", "values": {"electronic_permittivity": null, "refractive_index": null, "principal_refractive_indices": null, "birefringence": null, "reflectance_below_the_gap": null, "electronic_polarisability_Å3_per_formula_unit": null, "electronic_permittivity_tensor": null, "born_charges_e": null}, "structure": {"origin_choice": 2, "cell": {"a": 14.717}, "sites": [["Na", "16c", 0, 0, 0], ["Na", "48f", 0.3963, 0.125, 0.125], ["Sn", "8a", 0.125, 0.125, 0.125], ["Sb", "32e", 0.2366, 0.2366, 0.2366]], "relaxed_in": "r²SCAN+rVV10", "starting_structure": "a measured one from the Crystallography Open Database"}, "ground_state": {"method": "r²SCAN+rVV10", "program": "dft", "energy_above_hull_meV_per_atom": 0, "magnetic_order": "none"}, "notes_on_the_results": {"notes": ["The numbers that follow are only as calculated, and are too unsure to count as results. The response to a field didn't converge with the k-points of our usual mesh, and no finer one was run.", "Electronic permittivity ε∞, with the ions held: 6.44. Well below the gap and above the vibrations, the mean gives a refractive index of 2.538.", "Born charges in e, as means over directions: Na1 +0.93 (principal values +0.51, +0.51 and +1.78), Na2 +1.02 (principal values +0.43, +1.00 and +1.62), Sn +1.32, Sb −2.32 (principal values −2.69, −2.14 and −2.14).", "Where the gap without exact exchange is narrow or closed, as it is here, HSE06's electronic permittivity can be far off.", "The remaining notes are on the crystal's structure and ground state.", "The ground state's band edges weren't searched for again with spin–orbit coupling, so its gap with that may be too wide.", "In r²SCAN+rVV10, a gap as narrow as this crystal's is often half the real one, or less."]}, "run_times": {"this_property": ["HSE06 single point (26 atoms, 16 k-points): 54 s on 16 vCPUs (Intel Xeon).", "HSE06 DFPT permittivity and Born charges with their ground state (26 atoms, 16 k-points): 10 min on 32 vCPUs (Intel Xeon).", "Together these used 5.7 vCPU-hours."]}}